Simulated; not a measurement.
{"material": "amorphous La₀.₇Al₀.₃O₁.₅ on Ge", "family": "amorphous insulators on silicon, germanium and other cubic channels", "design": {"channel": "Ge", "host": "La", "guest": "Al", "share": 0.3, "nitrogen": 0}, "what": "one periodic stack of amorphous La₀.₇Al₀.₃O₁.₅ and Ge(001), with two interfaces", "formula": "Al15La35Ge88O91", "method": "A stack is periodic, with two abrupt interfaces on Ge(001), and has no native oxide, interlayer, hydrogen or fixed charge. The insulator has just enough extra anions to take the electrons of the faces' cut bonds. The insulator was melted and quenched between the faces by the learned potential PET-MAD, with every mass set to 25 u, under restraints that keep the channel whole, its back bonds free of anions, the anions apart and the film unpolarised. Then r²SCAN relaxed it for up to about eight steps at one k-point, with the channel's inner planes held, and lined up the two sides by the potentials at their atoms. The insulator's edges are medians over 6 cells of the glass alone, which PET-MAD quenched and r²SCAN relaxed. They are from PBE0 with 1/ε∞ of exact exchange, in one snapshot of PET-MAD's zero-point and 300 K vibrations. The channel's edges are HSE06's at r²SCAN's lattice, with the valence edge raised as spin–orbit coupling raises r²SCAN's. The code is our DFT code, but for the channel's lattice and spin–orbit shift and the glass's ε∞, which are VASP's.", "check_against_measurements": {"summary": "This method failed its check, against internal photoemission from one group on 12 channels and photoemission from seven groups on silicon. Between channels, a change in the insulator's conduction edge over the channel's valence edge was 0.68 eV off (root mean square), where 0.5 was allowed and predicting no change gives 0.70. A change of insulator was 0.69 eV off for electrons, against 0.64, and 0.87 for holes, against 0.92. Without silica, both were about twice as far off as predicting no change. Against internal photoemission, the conduction edges of insulators other than silica lay 0.5 eV too low on silicon, on average, and 0.5 eV too high on germanium. Barriers for holes were 0.7 eV too high on average, and Al₂O₃'s and HfO₂'s on silicon 0.9 to 2.3 eV too high. Nine of the alloy channels weren't compared, SiGe among them. The channel's gap, which the barrier for electrons subtracts, is unchecked, as are the density, the permittivity and the bonds.", "properties": {}}, "caveats": ["The potential feels no long-range field, and it sets where the ions near the interface end up, and so the interface's dipole. Melting eight pairs again in r²SCAN moved their mean barriers by up to 0.7 eV, and the standard errors leave that out.", "A stack has a gap if r²SCAN gives it over 0.3 eV at its one k-point. The others are averaged in, and the mean is unsound if they are the majority.", "By our own rule, a cell is partly crystallised if its cations' strongest Bragg peak is over half a perfect crystal's. Glassy ones have 0.15 to 0.4 of it, and some lie between.", "The hybrid's gaps of these glasses can miss those of real films by about 2 eV either way. Silica's is 9.9 eV against a measured 8.9 (Afanas'ev and Stesmans, 2000)."], "against_photoemission": "This very pair wasn't compared. In the check's Hf₂La₂O₇ on Ge, the insulator's conduction edge over the channel's valence edge is 0.71 eV above one group's measured value, and the barrier for holes is 0.65 eV below what follows from that group's gap of the insulator. This design may miss by another amount.", "this_stack": {"electron_barrier_ev": 2.711, "hole_barrier_ev": 2.177, "r2scan_gap_at_one_k_point_ev": 0.518}, "mean_of_all_stacks": {"electron_barrier_ev": 2.825, "hole_barrier_ev": 2.063, "percent_with_a_gap": 90.0}, "partly_crystallised": false, "strongest_bragg_peak_of_the_cations": 0.199, "mean_atom_of_the_channel_faces": {"bonds_to_insulator_anions": 2.0, "bonds_to_insulator_cations": 0.0, "bonds_along_the_face": 0.0, "share_with_under_four_bonds": 0.062}, "largest_force_left_ev_angstrom": 0.181, "quench_ps": 13.8, "structure_from_learned_potential": {"lattice_angstrom": [[11.361, 0.0, 0.0], [0.0, 11.361, 0.0], [0.0, 0.0, 33.605]], "sites_fractional": [["Ge", 0.0377, 0.0271, 0.4293], ["Ge", 0.2583, 0.2246, 0.4227], ["Ge", 0.0239, 0.5313, 0.4221], ["Ge", 0.2416, 0.7488, 0.4301], ["Ge", 0.5343, 0.0101, 0.4235], ["Ge", 0.7236, 0.244, 0.4288], ["Ge", 0.5136, 0.5439, 0.425], ["Ge", 0.7504, 0.7255, 0.4188], ["Ge", 0.139, 0.3758, 0.3853], ["Ge", 0.3869, 0.1124, 0.3796], ["Ge", 0.1351, 0.8858, 0.3835], ["Ge", 0.3743, 0.6425, 0.3822], ["Ge", 0.6169, 0.3835, 0.3845], ["Ge", 0.8795, 0.1322, 0.3887], ["Ge", 0.6416, 0.8745, 0.38], ["Ge", 0.8811, 0.6161, 0.376], ["Ge", 0.0023, 0.2553, 0.3423], ["Ge", 0.2538, 0.0001, 0.3377], ["Ge", 0.0054, 0.7575, 0.3395], ["Ge", 0.2551, 0.5045, 0.3403], ["Ge", 0.5011, 0.2534, 0.3396], ["Ge", 0.7612, 0.0079, 0.3401], ["Ge", 0.5037, 0.7582, 0.3387], ["Ge", 0.7464, 0.4944, 0.3383], ["Ge", 0.125, 0.125, 0.2958], ["Ge", 0.375, 0.375, 0.2958], ["Ge", 0.125, 0.625, 0.2958], ["Ge", 0.375, 0.875, 0.2958], ["Ge", 0.625, 0.125, 0.2958], ["Ge", 0.875, 0.375, 0.2958], ["Ge", 0.625, 0.625, 0.2958], ["Ge", 0.875, 0.875, 0.2958], ["Ge", 0.0, 0.0, 0.2536], ["Ge", 0.25, 0.25, 0.2536], ["Ge", 0.0, 0.5, 0.2536], ["Ge", 0.25, 0.75, 0.2536], ["Ge", 0.5, 0.0, 0.2536], ["Ge", 0.75, 0.25, 0.2536], ["Ge", 0.5, 0.5, 0.2536], ["Ge", 0.75, 0.75, 0.2536], ["Ge", 0.125, 0.375, 0.2113], ["Ge", 0.375, 0.125, 0.2113], ["Ge", 0.125, 0.875, 0.2113], ["Ge", 0.375, 0.625, 0.2113], ["Ge", 0.625, 0.375, 0.2113], ["Ge", 0.875, 0.125, 0.2113], ["Ge", 0.625, 0.875, 0.2113], ["Ge", 0.875, 0.625, 0.2113], ["Ge", 0.0, 0.25, 0.169], ["Ge", 0.25, 0.0, 0.169], ["Ge", 0.0, 0.75, 0.169], ["Ge", 0.25, 0.5, 0.169], ["Ge", 0.5, 0.25, 0.169], ["Ge", 0.75, 0.0, 0.169], ["Ge", 0.5, 0.75, 0.169], ["Ge", 0.75, 0.5, 0.169], ["Ge", 0.125, 0.125, 0.1268], ["Ge", 0.375, 0.375, 0.1268], ["Ge", 0.125, 0.625, 0.1268], ["Ge", 0.375, 0.875, 0.1268], ["Ge", 0.625, 0.125, 0.1268], ["Ge", 0.875, 0.375, 0.1268], ["Ge", 0.625, 0.625, 0.1268], ["Ge", 0.875, 0.875, 0.1268], ["Ge", 0.0011, 0.9973, 0.0819], ["Ge", 0.2566, 0.2489, 0.0834], ["Ge", 0.9988, 0.5009, 0.0836], ["Ge", 0.2514, 0.7489, 0.0833], ["Ge", 0.4976, 0.0016, 0.0842], ["Ge", 0.7551, 0.247, 0.0841], ["Ge", 0.501, 0.4953, 0.0837], ["Ge", 0.7574, 0.7463, 0.0827], ["Ge", 0.1287, 0.3758, 0.0438], ["Ge", 0.3818, 0.1277, 0.0389], ["Ge", 0.1357, 0.8788, 0.0393], ["Ge", 0.3742, 0.6193, 0.0412], ["Ge", 0.6383, 0.3785, 0.0429], ["Ge", 0.8763, 0.1247, 0.0391], ["Ge", 0.6259, 0.876, 0.0446], ["Ge", 0.8792, 0.6205, 0.0373], ["Ge", 0.031, 0.2319, 0.0015], ["Ge", 0.2585, 0.0064, 0.9934], ["Ge", 0.0245, 0.7399, 0.9968], ["Ge", 0.2259, 0.516, 0.9975], ["Ge", 0.5319, 0.2389, 0.9996], ["Ge", 0.7248, 0.0148, 0.9997], ["Ge", 0.4839, 0.769, 0.0039], ["Ge", 0.7205, 0.5255, 0.9977], ["O", 0.6181, 0.1334, 0.446], ["La", 0.1256, 0.2018, 0.6604], ["La", 0.4615, 0.3821, 0.6146], ["La", 0.3718, 0.8285, 0.9149], ["O", 0.8351, 0.0711, 0.8102], ["O", 0.0478, 0.5967, 0.7359], ["O", 0.2728, 0.1892, 0.8168], ["O", 0.1242, 0.0856, 0.6052], ["La", 0.9059, 0.6766, 0.7824], ["La", 0.9081, 0.3934, 0.5142], ["O", 0.0315, 0.3951, 0.6699], ["O", 0.5069, 0.5406, 0.7058], ["O", 0.9723, 0.5312, 0.4719], ["O", 0.8886, 0.8335, 0.6244], ["O", 0.9772, 0.8171, 0.9549], ["Al", 0.7324, 0.4477, 0.7711], ["O", 0.5224, 0.7185, 0.9558], ["O", 0.5902, 0.2608, 0.5522], ["O", 0.134, 0.6334, 0.9767], ["O", 0.2924, 0.1647, 0.5361], ["O", 0.5827, 0.6632, 0.5373], ["O", 0.6283, 0.1272, 0.9775], ["O", 0.104, 0.6656, 0.4306], ["O", 0.8679, 0.9204, 0.8783], ["La", 0.0627, 0.3897, 0.7441], ["O", 0.9032, 0.8483, 0.7137], ["La", 0.7963, 0.7628, 0.9116], ["O", 0.2476, 0.7619, 0.4823], ["O", 0.4726, 0.3095, 0.9578], ["Al", 0.978, 0.2637, 0.9122], ["O", 0.92, 0.57, 0.6294], ["O", 0.1129, 0.2207, 0.8886], ["Al", 0.8261, 0.4833, 0.9134], ["O", 0.9487, 0.1617, 0.7058], ["La", 0.5998, 0.4508, 0.5156], ["O", 0.1694, 0.7812, 0.7364], ["Al", 0.6504, 0.5536, 0.6835], ["O", 0.7546, 0.9409, 0.9555], ["O", 0.5508, 0.6687, 0.8338], ["O", 0.1219, 0.1154, 0.9839], ["O", 0.6919, 0.5567, 0.8957], ["O", 0.4117, 0.0098, 0.6209], ["O", 0.6125, 0.8813, 0.8835], ["O", 0.7758, 0.4941, 0.5496], ["O", 0.5212, 0.275, 0.6758], ["O", 0.7682, 0.4304, 0.9585], ["La", 0.0168, 0.7171, 0.6786], ["La", 0.3534, 0.5369, 0.8279], ["O", 0.3915, 0.8652, 0.8481], ["O", 0.7058, 0.2963, 0.7601], ["O", 0.8295, 0.3051, 0.6291], ["La", 0.4096, 0.369, 0.7319], ["O", 0.1421, 0.1388, 0.4472], ["O", 0.8948, 0.1355, 0.9121], ["O", 0.6804, 0.0839, 0.642], ["O", 0.6306, 0.2075, 0.8452], ["Al", 0.6834, 0.5911, 0.8426], ["La", 0.7519, 0.2301, 0.693], ["Al", 0.888, 0.4336, 0.6522], ["O", 0.4021, 0.8612, 0.7019], ["O", 0.8859, 0.448, 0.78], ["O", 0.0443, 0.2765, 0.8043], ["O", 0.6609, 0.7105, 0.6892], ["La", 0.1287, 0.6047, 0.8972], ["La", 0.6547, 0.8249, 0.5073], ["O", 0.6857, 0.4407, 0.8255], ["La", 0.0931, 0.0843, 0.5367], ["La", 0.2177, 0.9094, 0.6151], ["Al", 0.2589, 0.8954, 0.7191], ["Al", 0.5412, 0.8277, 0.8405], ["Al", 0.5608, 0.3445, 0.8365], ["O", 0.1821, 0.542, 0.5478], ["O", 0.0733, 0.0033, 0.848], ["O", 0.889, 0.0359, 0.5638], ["Al", 0.9286, 0.9656, 0.8325], ["O", 0.5005, 0.9464, 0.4699], ["O", 0.3476, 0.6852, 0.7765], ["O", 0.2163, 0.4043, 0.8601], ["O", 0.2693, 0.0107, 0.9402], ["O", 0.9745, 0.8668, 0.7955], ["O", 0.1883, 0.7148, 0.6434], ["Al", 0.2887, 0.1415, 0.7673], ["O", 0.0611, 0.2839, 0.5318], ["O", 0.2689, 0.4545, 0.9514], ["O", 0.0674, 0.8652, 0.5584], ["O", 0.837, 0.7901, 0.5445], ["O", 0.0163, 0.9587, 0.476], ["O", 0.8929, 0.3685, 0.8862], ["Al", 0.1945, 0.6394, 0.7613], ["La", 0.6164, 0.0834, 0.7839], ["La", 0.8523, 0.2767, 0.8228], ["O", 0.4379, 0.1457, 0.7506], ["O", 0.4464, 0.5187, 0.4712], ["O", 0.473, 0.3909, 0.7959], ["La", 0.5347, 0.7204, 0.7531], ["O", 0.0103, 0.319, 0.9592], ["O", 0.5771, 0.9813, 0.5516], ["La", 0.7416, 0.8938, 0.6704], ["O", 0.1681, 0.9719, 0.6835], ["O", 0.3633, 0.5647, 0.6113], ["O", 0.9292, 0.5976, 0.9155], ["O", 0.5994, 0.826, 0.6192], ["La", 0.4495, 0.7022, 0.6486], ["O", 0.4701, 0.392, 0.8768], ["O", 0.2664, 0.3428, 0.6331], ["O", 0.2447, 0.4853, 0.7578], ["O", 0.4191, 0.4352, 0.5464], ["O", 0.6358, 0.6376, 0.4437], ["O", 0.8059, 0.683, 0.8414], ["O", 0.3527, 0.6215, 0.8963], ["La", 0.7516, 0.6506, 0.5933], ["La", 0.2511, 0.3596, 0.5165], ["La", 0.3589, 0.6497, 0.5377], ["O", 0.2363, 0.9948, 0.7611], ["La", 0.4846, 0.0759, 0.6813], ["O", 0.8172, 0.7857, 0.4614], ["Al", 0.1576, 0.2679, 0.8386], ["O", 0.7747, 0.4591, 0.6905], ["O", 0.1391, 0.653, 0.814], ["O", 0.7527, 0.3185, 0.4743], ["La", 0.7114, 0.0622, 0.8994], ["La", 0.164, 0.5166, 0.6163], ["O", 0.3499, 0.2685, 0.4619], ["O", 0.3755, 0.8749, 0.9895], ["La", 0.2012, 0.8579, 0.8201], ["O", 0.5864, 0.8844, 0.7943], ["Al", 0.5008, 0.9158, 0.5915], ["La", 0.7433, 0.1602, 0.5854], ["La", 0.0096, 0.9989, 0.7402], ["La", 0.3072, 0.29, 0.9123], ["La", 0.5072, 0.5209, 0.9305], ["Al", 0.9194, 0.8879, 0.5762], ["O", 0.2226, 0.2338, 0.7291], ["O", 0.6635, 0.0433, 0.7192], ["O", 0.6078, 0.5439, 0.6319], ["O", 0.3863, 0.8094, 0.5813], ["La", 0.0589, 0.9866, 0.9154], ["O", 0.171, 0.8017, 0.8917], ["La", 0.0107, 0.7612, 0.4969], ["La", 0.4734, 0.1286, 0.5136], ["O", 0.6992, 0.5963, 0.7656]]}, "structure_after_r2scan": {"lattice_angstrom": [[11.361, 0.0, 0.0], [0.0, 11.361, 0.0], [0.0, 0.0, 33.605]], "sites_fractional": [["Ge", 0.0335, 0.0193, 0.4262], ["Ge", 0.2522, 0.2213, 0.424], ["Ge", 0.0137, 0.5269, 0.4194], ["Ge", 0.2363, 0.7346, 0.4276], ["Ge", 0.5345, 0.0131, 0.4206], ["Ge", 0.7275, 0.2408, 0.429], ["Ge", 0.5168, 0.5398, 0.4222], ["Ge", 0.7464, 0.7301, 0.4146], ["Ge", 0.1367, 0.3734, 0.3859], ["Ge", 0.3837, 0.1167, 0.3795], ["Ge", 0.1372, 0.8814, 0.3826], ["Ge", 0.3742, 0.6352, 0.3806], ["Ge", 0.6229, 0.38, 0.3844], ["Ge", 0.8774, 0.1288, 0.3878], ["Ge", 0.6381, 0.878, 0.3771], ["Ge", 0.8771, 0.6166, 0.3735], ["Ge", 0.0018, 0.2532, 0.3419], ["Ge", 0.254, 0.0002, 0.337], ["Ge", 0.0058, 0.7569, 0.3386], ["Ge", 0.2517, 0.5012, 0.3396], ["Ge", 0.5018, 0.2542, 0.3392], ["Ge", 0.7608, 0.0084, 0.3383], ["Ge", 0.501, 0.7563, 0.3378], ["Ge", 0.7444, 0.4929, 0.3367], ["Ge", 0.125, 0.125, 0.2958], ["Ge", 0.375, 0.375, 0.2958], ["Ge", 0.125, 0.625, 0.2958], ["Ge", 0.375, 0.875, 0.2958], ["Ge", 0.625, 0.125, 0.2958], ["Ge", 0.875, 0.375, 0.2958], ["Ge", 0.625, 0.625, 0.2958], ["Ge", 0.875, 0.875, 0.2958], ["Ge", 0.0, 0.0, 0.2536], ["Ge", 0.25, 0.25, 0.2536], ["Ge", 0.0, 0.5, 0.2536], ["Ge", 0.25, 0.75, 0.2536], ["Ge", 0.5, 0.0, 0.2536], ["Ge", 0.75, 0.25, 0.2536], ["Ge", 0.5, 0.5, 0.2536], ["Ge", 0.75, 0.75, 0.2536], ["Ge", 0.125, 0.375, 0.2113], ["Ge", 0.375, 0.125, 0.2113], ["Ge", 0.125, 0.875, 0.2113], ["Ge", 0.375, 0.625, 0.2113], ["Ge", 0.625, 0.375, 0.2113], ["Ge", 0.875, 0.125, 0.2113], ["Ge", 0.625, 0.875, 0.2113], ["Ge", 0.875, 0.625, 0.2113], ["Ge", 0.0, 0.25, 0.169], ["Ge", 0.25, 0.0, 0.169], ["Ge", 0.0, 0.75, 0.169], ["Ge", 0.25, 0.5, 0.169], ["Ge", 0.5, 0.25, 0.169], ["Ge", 0.75, 0.0, 0.169], ["Ge", 0.5, 0.75, 0.169], ["Ge", 0.75, 0.5, 0.169], ["Ge", 0.125, 0.125, 0.1268], ["Ge", 0.375, 0.375, 0.1268], ["Ge", 0.125, 0.625, 0.1268], ["Ge", 0.375, 0.875, 0.1268], ["Ge", 0.625, 0.125, 0.1268], ["Ge", 0.875, 0.375, 0.1268], ["Ge", 0.625, 0.625, 0.1268], ["Ge", 0.875, 0.875, 0.1268], ["Ge", 0.9995, 0.9974, 0.0817], ["Ge", 0.2549, 0.2493, 0.0836], ["Ge", 0.9984, 0.4998, 0.0851], ["Ge", 0.2497, 0.75, 0.0833], ["Ge", 0.4976, 0.9998, 0.0848], ["Ge", 0.7567, 0.243, 0.0842], ["Ge", 0.4958, 0.4999, 0.0846], ["Ge", 0.7511, 0.7498, 0.0839], ["Ge", 0.1232, 0.3744, 0.0443], ["Ge", 0.375, 0.1195, 0.0395], ["Ge", 0.1321, 0.8777, 0.0385], ["Ge", 0.3689, 0.6191, 0.0406], ["Ge", 0.6174, 0.3627, 0.0455], ["Ge", 0.8729, 0.1181, 0.0368], ["Ge", 0.6213, 0.8741, 0.0437], ["Ge", 0.8831, 0.6303, 0.04], ["Ge", 0.0283, 0.2307, 0.0016], ["Ge", 0.2535, 0.0035, 0.992], ["Ge", 0.0223, 0.7388, 0.9959], ["Ge", 0.2172, 0.5139, 0.9984], ["Ge", 0.5187, 0.2269, 0.9987], ["Ge", 0.7173, 0.0089, 0.9974], ["Ge", 0.482, 0.7638, 0.003], ["Ge", 0.7554, 0.4823, 0.0101], ["O", 0.6155, 0.1345, 0.4437], ["La", 0.0945, 0.1791, 0.6582], ["La", 0.4307, 0.3578, 0.613], ["La", 0.3581, 0.8143, 0.9137], ["O", 0.796, 0.0552, 0.8213], ["O", 0.0192, 0.5767, 0.7386], ["O", 0.2438, 0.1714, 0.8151], ["O", 0.0808, 0.0552, 0.6059], ["La", 0.867, 0.6602, 0.7797], ["La", 0.9087, 0.4141, 0.5212], ["O", 0.0059, 0.3788, 0.6707], ["O", 0.4752, 0.5165, 0.7049], ["O", 0.9547, 0.5333, 0.4679], ["O", 0.8546, 0.7946, 0.6221], ["O", 0.9616, 0.8061, 0.9548], ["Al", 0.7, 0.4247, 0.7707], ["O", 0.5295, 0.6976, 0.958], ["O", 0.5545, 0.2211, 0.5499], ["O", 0.1243, 0.6277, 0.9765], ["O", 0.2504, 0.1152, 0.5362], ["O", 0.5586, 0.6412, 0.5355], ["O", 0.6221, 0.1244, 0.9775], ["O", 0.0956, 0.6606, 0.4247], ["O", 0.8535, 0.8965, 0.8793], ["La", 0.0371, 0.3694, 0.7451], ["O", 0.8772, 0.8168, 0.71], ["La", 0.7688, 0.7481, 0.913], ["O", 0.2463, 0.736, 0.4795], ["O", 0.4556, 0.296, 0.9579], ["Al", 0.955, 0.2463, 0.9138], ["O", 0.8955, 0.5336, 0.6218], ["O", 0.0878, 0.1998, 0.8893], ["Al", 0.8066, 0.4716, 0.9136], ["O", 0.9225, 0.1329, 0.7052], ["La", 0.5785, 0.4001, 0.5115], ["O", 0.1397, 0.7625, 0.7359], ["Al", 0.6205, 0.5297, 0.6834], ["O", 0.731, 0.9274, 0.9541], ["O", 0.5257, 0.6473, 0.8343], ["O", 0.1331, 0.1286, 0.9824], ["O", 0.67, 0.5361, 0.897], ["O", 0.388, 0.9783, 0.619], ["O", 0.5936, 0.8594, 0.8825], ["O", 0.7349, 0.4507, 0.5503], ["O", 0.4776, 0.2514, 0.6732], ["O", 0.7488, 0.4368, 0.9619], ["La", 0.984, 0.6785, 0.6765], ["La", 0.3278, 0.5174, 0.8278], ["O", 0.3744, 0.8503, 0.8473], ["O", 0.6713, 0.2751, 0.7586], ["O", 0.8138, 0.272, 0.6286], ["La", 0.3836, 0.3446, 0.7323], ["O", 0.1309, 0.1348, 0.4433], ["O", 0.8768, 0.1162, 0.9167], ["O", 0.6531, 0.0614, 0.64], ["O", 0.5991, 0.1889, 0.8453], ["Al", 0.6569, 0.5698, 0.8445], ["La", 0.7296, 0.2028, 0.6922], ["Al", 0.863, 0.4062, 0.6497], ["O", 0.38, 0.8327, 0.7023], ["O", 0.8535, 0.4243, 0.7785], ["O", 0.0166, 0.2636, 0.8069], ["O", 0.6298, 0.6867, 0.6876], ["La", 0.1062, 0.5981, 0.8948], ["La", 0.6368, 0.7983, 0.5038], ["O", 0.6572, 0.4221, 0.8254], ["La", 0.0456, 0.0563, 0.5372], ["La", 0.1897, 0.8854, 0.6137], ["Al", 0.2375, 0.8707, 0.7185], ["Al", 0.5225, 0.8064, 0.8393], ["Al", 0.5316, 0.3259, 0.8374], ["O", 0.1296, 0.5005, 0.5442], ["O", 0.0489, 0.9843, 0.8455], ["O", 0.8456, 0.9926, 0.5613], ["Al", 0.903, 0.9463, 0.8324], ["O", 0.4951, 0.9387, 0.4643], ["O", 0.3163, 0.6723, 0.7778], ["O", 0.191, 0.3847, 0.8625], ["O", 0.259, 0.002, 0.939], ["O", 0.9341, 0.8536, 0.7926], ["O", 0.1556, 0.6939, 0.6427], ["Al", 0.2606, 0.1206, 0.7661], ["O", 0.0166, 0.255, 0.531], ["O", 0.258, 0.4431, 0.9541], ["O", 0.0362, 0.8375, 0.5562], ["O", 0.8151, 0.7461, 0.5408], ["O", 0.0119, 0.9456, 0.4718], ["O", 0.8632, 0.3484, 0.889], ["Al", 0.1643, 0.6216, 0.7626], ["La", 0.587, 0.0642, 0.7831], ["La", 0.8247, 0.2639, 0.824], ["O", 0.4106, 0.1244, 0.75], ["O", 0.4512, 0.508, 0.4675], ["O", 0.4451, 0.372, 0.7967], ["La", 0.5037, 0.7003, 0.7519], ["O", 0.9948, 0.3127, 0.9588], ["O", 0.5444, 0.9408, 0.5479], ["La", 0.7127, 0.8675, 0.6682], ["O", 0.1567, 0.954, 0.6821], ["O", 0.3312, 0.5383, 0.6084], ["O", 0.9089, 0.5844, 0.9155], ["O", 0.5721, 0.7946, 0.6174], ["La", 0.4187, 0.6752, 0.6478], ["O", 0.4446, 0.3775, 0.8776], ["O", 0.2264, 0.3133, 0.6203], ["O", 0.2183, 0.4685, 0.7588], ["O", 0.3932, 0.4113, 0.5431], ["O", 0.6279, 0.647, 0.4384], ["O", 0.7785, 0.6607, 0.8404], ["O", 0.331, 0.6103, 0.8979], ["La", 0.7123, 0.6196, 0.5914], ["La", 0.2195, 0.3154, 0.5248], ["La", 0.3473, 0.6176, 0.5353], ["O", 0.2147, 0.9716, 0.7602], ["La", 0.4569, 0.0511, 0.6795], ["O", 0.8095, 0.787, 0.4581], ["Al", 0.1336, 0.2499, 0.8394], ["O", 0.7476, 0.4365, 0.6861], ["O", 0.1152, 0.6368, 0.8168], ["O", 0.7595, 0.3121, 0.4743], ["La", 0.6986, 0.0445, 0.8934], ["La", 0.1308, 0.4942, 0.6133], ["O", 0.3326, 0.2513, 0.4673], ["O", 0.3743, 0.8672, 0.9869], ["La", 0.184, 0.8398, 0.8194], ["O", 0.5671, 0.8607, 0.793], ["Al", 0.473, 0.8809, 0.5895], ["La", 0.7192, 0.1378, 0.5835], ["La", 0.9907, 0.9655, 0.736], ["La", 0.2742, 0.2717, 0.9166], ["La", 0.4784, 0.5043, 0.9303], ["Al", 0.8868, 0.8475, 0.5741], ["O", 0.1946, 0.2133, 0.728], ["O", 0.6373, 0.0222, 0.7181], ["O", 0.5732, 0.5173, 0.6318], ["O", 0.3567, 0.7777, 0.58], ["La", 0.0424, 0.9718, 0.9131], ["O", 0.1566, 0.7938, 0.8916], ["La", 0.9934, 0.7473, 0.4929], ["La", 0.4356, 0.0866, 0.5144], ["O", 0.6687, 0.5705, 0.7603]]}, "definitions": "The barrier for holes is the channel's valence edge less the insulator's, and that for electrons is the insulator's conduction edge less the channel's. By our own rule, the glass's valence edge passes over one filled level for every 20 anions, which in oxides usually puts it 0.2 to 0.7 eV under the highest, and with nitrogen can put it further. Its conduction edge passes over up to as many empty levels that are spread over fewer than ten atoms.", "run_times": ["r²SCAN and HSE06 on the channel's crystal in our DFT code (8 atoms): 44 s on 16 vCPUs (Intel Xeon).", "melt, quench and vibrations of the glass with PET-MAD, 6 runs (100 atoms): 1,392 to 1,941 s each on 4 vCPUs (AMD EPYC).", "r²SCAN relaxation of the glass in our DFT code, 6 runs (100 atoms): 110 to 1,092 s each on 16 vCPUs (AMD EPYC, Intel Xeon).", "levels of the glass in our DFT code, once with HSE06 and twice with dielectric-dependent PBE0, 6 runs (100 atoms): 223 to 820 s each on 16 vCPUs (AMD EPYC, Intel Xeon).", "melt and quench of the insulator on the channel with PET-MAD, 10 runs (229 atoms): 606 to 1,008 s each on 16 vCPUs (AMD EPYC, Intel Xeon).", "r²SCAN relaxation of the stack in our DFT code, 10 runs (229 atoms): 385 to 1,187 s each on 16 vCPUs (Intel Xeon)."]}